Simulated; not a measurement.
{"formula": "C3H6S4", "space_group": "P2_1/c", "property": "refractive index and optical absorption", "method": {"name": "r²SCAN+rVV10 by independent particles, moved to HSE06's gap, without excitons, local fields, phonons or spin–orbit coupling", "program": "dft", "known_error": "In our tests on three crystals of molecules or rare-gas atoms the refractive index was 6 to 9% too high, partly because their relaxed cells are denser than the measured ones."}, "notes": ["Local fields, which are strong in a molecule or a molecular ion, would lower the index most along its bonds, and can halve the birefringence.", "The onsets rest on HSE06's gap, which is too narrow in such crystals, and leave out excitons, which lower a real edge and so take back much of that error, or reverse it. In our two tests, that gap lay 0.3 and 0.4 eV above the measured edge of absorption.", "Coordinates of k are in the reciprocal axes of the conventional cell.", "The remaining notes are on the crystal's structure and ground state.", "In a crystal of molecules, the gap in r²SCAN+rVV10 was typically 35 to 45% narrower than by G₀W₀ in our tests."], "values": {"refractive_index_at_long_wavelengths": 1.97, "electronic_permittivity": 3.88, "refractive_index_at_589_nm": 2.02, "refractive_index_at_589_nm_by_polarisation": {"at 5° from a": 1.96, "nearly perpendicular to the ab plane": 2.01, "along b": 2.09}, "birefringence_at_long_wavelengths": 0.112, "birefringence_at_589_nm": 0.135, "abbe_number": 27, "onset_of_direct_absorption_at_1_per_μm_eV": 3.99, "onset_above_band_gap_eV": 0.12, "onset_of_direct_absorption_at_10_per_μm_eV": 4.33, "direct_absorption_at_589_nm_per_μm": 0, "efficiency_of_an_ideal_solar_cell_0.5_μm_thick_by_direct_absorption_percent": 0.0}, "structure": {"cell": {"a": 10.93, "b": 5.143, "c": 13.611, "beta": 125.39}, "sites": [["C", "4e", 0.0697, 0.2112, 0.4099], ["C", "4e", 0.2841, 0.0199, 0.6416], ["C", "4e", 0.4167, 0.736, 0.0443], ["H", "4e", -0.0041, 0.1247, 0.8591], ["H", "4e", 0.0042, 0.033, 0.387], ["H", "4e", 0.2251, 0.6634, 0.1018], ["H", "4e", 0.3176, 0.0284, 0.7342], ["H", "4e", 0.4044, 0.5774, 0.5764], ["H", "4e", 0.514, 0.7428, 0.0407], ["S", "4e", 0.1602, 0.2055, 0.0656], ["S", "4e", 0.1889, 0.1694, 0.3569], ["S", "4e", 0.2437, 0.7125, 0.8892], ["S", "4e", 0.4536, 0.0231, 0.6457]], "relaxed_in": "r²SCAN+rVV10", "starting_structure": "a measured one from the Crystallography Open Database"}, "ground_state": {"method": "r²SCAN+rVV10", "program": "dft", "energy_above_hull_meV_per_atom": 104, "magnetic_order": "none"}, "notes_on_the_results": {"notes": ["Every transition is moved up by 0.90 eV, which makes the least direct gap 3.94 eV, as in HSE06. The band gap in HSE06 is 3.87 eV, and without phonons nothing is absorbed between the two.", "The transition across r²SCAN+rVV10's least direct gap, at the zone-boundary point k = (0.5, 0.5, 0), is weak: its Kane energy 2|p|²/m is 0.02 eV, as a mean over polarisations. Several states lie at each end, and the Kane energy is summed over those at one end. The first transition at that point whose mean Kane energy is 1 eV or more lies 0.40 eV higher.", "Some polarisation reaches 1 per μm at 3.97 eV, and at 4.15 eV all of them do, a spread of 0.17 eV. The first polarisation lies along b and the last at 21° from c, 90° apart.", "Up to 11 eV, the mean ε₂, smoothed by 0.1 eV, has peaks of 1.5 at 4.8 eV and 5.3 at 9.4 eV.", "The remaining notes are on the crystal's structure and ground state.", "Its volume ends 6% smaller than in the measured structure from which it began. The calculation leaves out thermal and zero-point expansion."]}, "run_times": {"this_property": ["HSE06 single point with band energies (52 atoms, 18 k-points, bands at 7 k-points): 28 s on 32 vCPUs (Intel Xeon).", "r²SCAN+rVV10 single point with independent-particle optics (52 atoms, 30 k-points, 225 bands, k·p interpolation between the k-points): 2.1 min on 16 vCPUs (Intel Xeon).", "r²SCAN+rVV10 single point with independent-particle optics (52 atoms, 30 k-points, 1 k-point for the optics, 77 empty bands): 24 s on 16 vCPUs (Intel Xeon).", "Together these used 55 vCPU-minutes."]}}